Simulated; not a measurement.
{"formula": "Fe2NiIr6", "space_group": "P4_2/mnm", "property": "band gap", "method": {"name": "HSE06, without phonons or spin–orbit coupling", "program": "dft", "known_error": "In our tests HSE06 closed several narrow gaps, of up to 0.3 eV, and an optical one of 0.75 eV. A zero can also be false where the real crystal has a lower symmetry."}, "notes": ["The remaining notes are on the crystal's structure and ground state.", "r²SCAN puts the magnetic metals Cr, Fe and Co too low in energy beside many of their compounds, so one that has been made can seem unstable, most of all where that element is among its competing phases.", "r²SCAN can give a metal moments that are too large, or that the real one lacks, and can choose the wrong order."], "values": {"band_gap_eV": 0.0}, "structure": {"cell": {"a": 7.946, "c": 3.827}, "sites": [["Fe", "4f", 0.33, 0.33, 0], ["Ni", "2a", 0, 0, 0], ["Ir", "4g", 0.3399, 0.6601, 0], ["Ir", "8i", 0.0062, 0.6697, 0]], "relaxed_in": "r²SCAN", "starting_structure": "a calculated one from the Alexandria database"}, "ground_state": {"method": "r²SCAN", "program": "dft", "energy_above_hull_meV_per_atom": 50, "band_gap_eV": 0.0, "band_gap_with_spin_orbit_eV": 0.0, "magnetic_order": "antiferromagnetic"}, "run_times": {"this_property": ["HSE06 single point with band energies (18 atoms, 64 k-points, bands at 9 k-points, spin-polarised): 5.3 min on 16 vCPUs (Intel Xeon).", "HSE06 single point (18 atoms, 64 k-points, spin-polarised): 3.4 min on 16 vCPUs (Intel Xeon).", "Together these used 2.3 vCPU-hours."]}}